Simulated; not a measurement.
{"series": "Loss of an alkene from OEt in Zn(OEt)Z, in the gas", "what_changes": "the ligand Z, which stays", "about": "These values are gathered from the members' own records, and the series may have further members that aren't given here. A pair of members is compared in the methods that have both. The methods disagree on it if two put it in opposite orders, each by more than any stated margin, and it's otherwise too close to tell if one is within that margin. Signs are counted likewise. A percentage is null where the mean size is within the margin. Agreement between methods doesn't show that they're right.", "quantities": [{"quantity": "the reaction's enthalpy at 298 K, in kJ/mol", "methods_and_checks": ["Single points, in Gaussian bases, on PBE0-D3(BJ) structures, with shared vibrational and spin–orbit terms. CCSD(T) is in a triple-zeta basis, with MP2's correction to quadruple zeta. A member may never have been made. The check that follows covers only the members that are marked as within it. On 16 measured enthalpies of reductive elimination (of H2, CH4, SiH4 or a halogen, mostly from groups 13 and 14), ωB97M-V is off by a mean of 11 kJ/mol (3.7%), and passes the marks that were set beforehand."], "members": [{"member": "ZnH(OEt) (Z = H)", "ωB97M-V": 47.5, "PBE0-D3(BJ)": 61.4, "r²SCAN-D4": 56.4, "ωB97M(2)": 49.8, "CCSD(T)": 47.4}, {"member": "ZnMe(OEt) (Z = Me)", "ωB97M-V": 47.6, "PBE0-D3(BJ)": 61.4, "r²SCAN-D4": 56.3, "ωB97M(2)": 49.7, "CCSD(T)": 45.8}, {"member": "ZnCl(OEt) (Z = Cl)", "ωB97M-V": 48.9, "PBE0-D3(BJ)": 63.1, "r²SCAN-D4": 58.2, "ωB97M(2)": 51.6, "CCSD(T)": 48.9}, {"member": "Zn(OEt)2 (Z = OEt, ethoxo)", "ωB97M-V": 49.1, "PBE0-D3(BJ)": 62.8, "r²SCAN-D4": 57.8, "ωB97M(2)": 50.9, "CCSD(T)": 47.7}], "agreement": {"margin": 4.0, "all methods": {"on_each_member's_sign": {"agree": 4, "disagree": 0}, "on_each_pair's_order": {"agree": 0, "disagree": 0, "too_close_to_tell": 6}}, "PBE0-D3(BJ) against ωB97M-V": {"on_each_member's_sign": {"agree": 4, "disagree": 0}, "on_each_pair's_order": {"agree": 0, "disagree": 0, "too_close_to_tell": 6}, "mean_difference": 13.9, "mean_absolute_difference_as_percent_of_the_mean_size": 28.8, "mean_absolute_difference_in_changes_between_members_as_percent_of_their_mean_size": null}, "r²SCAN-D4 against ωB97M-V": {"on_each_member's_sign": {"agree": 4, "disagree": 0}, "on_each_pair's_order": {"agree": 0, "disagree": 0, "too_close_to_tell": 6}, "mean_difference": 8.9, "mean_absolute_difference_as_percent_of_the_mean_size": 18.4, "mean_absolute_difference_in_changes_between_members_as_percent_of_their_mean_size": null}, "ωB97M(2) against ωB97M-V": {"on_each_member's_sign": {"agree": 4, "disagree": 0}, "on_each_pair's_order": {"agree": 0, "disagree": 0, "too_close_to_tell": 6}, "mean_difference": 2.22, "mean_absolute_difference_as_percent_of_the_mean_size": 4.6, "mean_absolute_difference_in_changes_between_members_as_percent_of_their_mean_size": null}, "CCSD(T) against ωB97M-V": {"on_each_member's_sign": {"agree": 4, "disagree": 0}, "on_each_pair's_order": {"agree": 0, "disagree": 0, "too_close_to_tell": 6}, "mean_difference": -0.825, "mean_absolute_difference_as_percent_of_the_mean_size": 1.7, "mean_absolute_difference_in_changes_between_members_as_percent_of_their_mean_size": null}}}, {"quantity": "the saddle point's enthalpy over the separate reactants at 298 K, in kJ/mol", "methods_and_checks": ["Single points, in Gaussian bases, on PBE0-D3(BJ) structures, with shared vibrational and spin–orbit terms. CCSD(T) is in a triple-zeta basis, with MP2's correction to quadruple zeta. A member may never have been made. The check that follows covers only the members that are marked as within it. A check on 9 measured activation energies (of β-hydride elimination from alkyls of B, Al and Ga, and of the decay of SiH4, Si2H6 and GeH4) missed its marks, as only 5 gave a saddle in PBE0. With ωB97M-V added for such saddles, 9 of the same cases give one, and ωB97M-V is off by a mean of 10 kJ/mol (6.3%), and most on Si2H6, whose saddle lies under its products. Its changes between like molecules are 83% off, and too few are clear for a verdict."], "members": [{"member": "ZnH(OEt) (Z = H)", "ωB97M-V": 252.5, "PBE0-D3(BJ)": 247.2, "r²SCAN-D4": 238.7, "ωB97M(2)": 254.2, "CCSD(T)": 255.5}, {"member": "ZnMe(OEt) (Z = Me)", "ωB97M-V": 251.5, "PBE0-D3(BJ)": 245.9, "r²SCAN-D4": 238.3, "ωB97M(2)": 253.3, "CCSD(T)": 254.0}, {"member": "ZnCl(OEt) (Z = Cl)", "ωB97M-V": 250.3, "PBE0-D3(BJ)": 243.2, "r²SCAN-D4": 231.2, "ωB97M(2)": 250.9, "CCSD(T)": 252.1}, {"member": "Zn(OEt)2 (Z = OEt, ethoxo)", "ωB97M-V": 251.1, "PBE0-D3(BJ)": 244.1, "r²SCAN-D4": 233.2, "ωB97M(2)": 251.9, "CCSD(T)": 253.6}], "agreement": {"margin": 4.0, "all methods": {"on_each_member's_sign": {"agree": 4, "disagree": 0}, "on_each_pair's_order": {"agree": 0, "disagree": 0, "too_close_to_tell": 6}}, "PBE0-D3(BJ) against ωB97M-V": {"on_each_member's_sign": {"agree": 4, "disagree": 0}, "on_each_pair's_order": {"agree": 0, "disagree": 0, "too_close_to_tell": 6}, "mean_difference": -6.25, "mean_absolute_difference_as_percent_of_the_mean_size": 2.5, "mean_absolute_difference_in_changes_between_members_as_percent_of_their_mean_size": null}, "r²SCAN-D4 against ωB97M-V": {"on_each_member's_sign": {"agree": 4, "disagree": 0}, "on_each_pair's_order": {"agree": 0, "disagree": 0, "too_close_to_tell": 6}, "mean_difference": -16.0, "mean_absolute_difference_as_percent_of_the_mean_size": 6.4, "mean_absolute_difference_in_changes_between_members_as_percent_of_their_mean_size": null}, "ωB97M(2) against ωB97M-V": {"on_each_member's_sign": {"agree": 4, "disagree": 0}, "on_each_pair's_order": {"agree": 0, "disagree": 0, "too_close_to_tell": 6}, "mean_difference": 1.23, "mean_absolute_difference_as_percent_of_the_mean_size": 0.5, "mean_absolute_difference_in_changes_between_members_as_percent_of_their_mean_size": null}, "CCSD(T) against ωB97M-V": {"on_each_member's_sign": {"agree": 4, "disagree": 0}, "on_each_pair's_order": {"agree": 0, "disagree": 0, "too_close_to_tell": 6}, "mean_difference": 2.45, "mean_absolute_difference_as_percent_of_the_mean_size": 1.0, "mean_absolute_difference_in_changes_between_members_as_percent_of_their_mean_size": null}}}]}